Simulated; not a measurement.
{"formula": "Cu2Au2Zn3", "space_group": "R-3m", "property": "electric field gradients and quadrupole couplings", "method": {"name": "r²SCAN", "program": "dft", "known_error": "These runs use's own PAW data, which differ from the ground state's."}, "notes": ["The gradients are for atoms at rest. Vzz is the tensor's principal value of largest size. A coupling is the size of eQVzz/h, for the isotope's tabulated quadrupole moment Q (Stone, IAEA, INDC(NDS)-0833, 2021). A site's number counts its element's sites in the structure's order.", "Spin–orbit coupling is left out, which can move the gradients at and beside Au. In our tests it moved some heavy elements' by next to nothing, and Bi's in Bi₂Se₃ by over half."], "caution": "Some of these results are doubtful; see the notes after them.", "values": {"sites": {"Cu": {"Vzz_1e21_V_per_m2": 1.68, "asymmetry": 0.0, "isotope": "63Cu", "quadrupole_coupling_size_MHz": 8.95, "highest_NQR_line_MHz": 4.47}, "Au": {"Vzz_1e21_V_per_m2": 2.81, "asymmetry": 0.0, "Vzz_axis": "along c (along its bonds to Au and Zn)", "isotope": "197Au", "quadrupole_coupling_size_MHz": 37.2, "highest_NQR_line_MHz": 18.6}, "Zn1": {"Vzz_1e21_V_per_m2": -2.58, "asymmetry": 0.0, "isotope": "67Zn", "quadrupole_coupling_size_MHz": 7.61, "highest_NQR_line_MHz": 2.28}, "Zn2": {"Vzz_1e21_V_per_m2": 0.36, "asymmetry": 0.0, "isotope": "67Zn", "quadrupole_coupling_size_MHz": 1.05, "highest_NQR_line_MHz": 0.315}}}, "structure": {"cell": {"a": 4.343, "c": 18.403}, "sites": [["Cu", "6c", 0, 0, 0.1411], ["Au", "6c", 0, 0, 0.4227], ["Zn", "3a", 0, 0, 0], ["Zn", "6c", 0, 0, 0.2773]], "relaxed_in": "r²SCAN", "starting_structure": "a calculated one from the Alexandria database"}, "ground_state": {"method": "r²SCAN", "program": "dft", "energy_above_hull_meV_per_atom": 71, "magnetic_order": "none"}, "notes_on_the_results": {"notes": ["By Löwdin's projections in the DFT code, Au's d orbitals hold 9.77 electrons, and dxy + dx²−y² − (dxz + dyz)/2 − dz² is −0.01, with z along the axis of Vzz. These counts move charge from anions to cations, so they compare only between sites with like neighbours, and to about 0.03 electron. A positive imbalance makes Vzz more positive, but uneven p orbitals, which aren't counted, often outweigh it.", "The gradient at Au is less sure than the known error says. Those of linear gold(I) were 11 to 38% too small, and those of square-planar gold(III) up to 1.9 mm/s off, most of all where the measured one is near zero.", "At Cu, Zn1 and Zn2, a coarser mesh of k-points may change the gradient by up to a quarter, or by 0.04 × 10²¹ V/m² where it is small."]}, "run_times": {"this_property": ["r²SCAN single point with electric field gradients (7 atoms, 5,324 k-points): 1.9 min on 4 vCPUs (Intel Xeon).", "r²SCAN single point with electric field gradients on a coarser k-mesh as a check (7 atoms, 2,048 k-points): 14 s on 4 vCPUs (Intel Xeon).", "r²SCAN single point (7 atoms, 1,323 k-points): 18 s on 4 vCPUs (AMD EPYC).", "Together these used 9.6 vCPU-minutes."]}}